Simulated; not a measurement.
{"formula": "GdAl2", "space_group": "Fd-3m", "property": "the elastic constants, and the bulk, shear and Young's moduli", "method": {"name": "small strains, starting from the crystal as relaxed in vdW-DF2", "program": "VASP 6.6.1", "run_in": "vdW-DF2", "as_run": ["VASP strained the relaxed crystal, in vdW-DF2."], "in_general": "The cell is strained slightly along each independent direction, its atoms are relaxed, and the elastic constants are read from the stresses, in the ground state's own method and magnetic order. The moduli are Hill's means for a dense polycrystal at 0 K. They say how a perfect crystal gives at first, and nothing of when it yields or breaks. Our DFT code, VASP or ABINIT gives the forces and stresses, and our own scripts fit the constants to them. Outside our DFT code they also relax the atoms, and they correct VASP's stress for its cutoff."}, "notes": ["VASP strained the relaxed crystal, in vdW-DF2."], "structure": {"origin_choice": 2, "cell": {"a": 8.013}, "sites": [["Gd", "8a", 0.125, 0.125, 0.125], ["Al", "16d", 0.5, 0.5, 0.5]], "relaxed_in": "vdW-DF2", "starting_structure": "a calculated one from the Materials Project"}, "values": {"bulk_modulus_in_GPa": 68, "shear_modulus_in_GPa": 51, "Young's_modulus_in_GPa": 122}, "notes_on_the_results": {"notes": ["Elastic constants in GPa (atoms relaxed under strains of about 2%): C₁₁ = 143, C₁₂ = 30.3, C₄₄ = 47.8.", "A polycrystal, by Hill's mean: bulk modulus 67.9 GPa, shear modulus 51.1 GPa, Young's modulus 122 GPa, Poisson's ratio 0.20."]}, "run_times": {"this_calculation": ["The learned potential PET-OMat, finite-difference Hessian to precondition DFT's relaxation, 3 runs (6 atoms): 1 to 9 s each on 4 vCPUs (Intel Xeon), summing to 19 s.", "VASP, vdW-DF2 relaxation in a fixed cell for the elastic constants, 3 runs (6 atoms, 12×12×12 k-mesh, spin-polarised): from 3.1 min (1 step) to 19 min (3 steps) on 16 vCPUs, summing to 32 min.", "Together these used 8.5 vCPU-hours."]}}